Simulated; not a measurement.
{"formula": "LiAlSi2O6·H2O", "space_group": "P1", "property": "orbital make-up of the electronic states", "method": {"name": "r²SCAN, with Löwdin's projections of the states", "program": "our DFT code", "known_error": "In our tests on 61 crystals, our DFT code and VASP agreed within 0.05 eV on a centre and 1 point on a share nine times in ten, but another choice of orbitals often changes a share by 10 to 60% of itself, and typically moves a centre by 0.1 eV, or by 0.3 for an early metal's d and 0.7 for a metal's p."}, "notes": ["Our DFT code projects the states on free atoms' orbitals, made orthogonal by Löwdin's method, and our own script averages over energy, so counts and shares are approximate.", "A shell's centre is the mean energy of the middle 80% of its filled states, over all its element's atoms, and its marks are the means around their 10% and 90% points. Its count includes its share of the bonds, so a formally empty shell has one too.", "What a shell has below the lowest energy that is counted, as in the 2s bands of N, O and F, is left out, so its count can be short.", "Energies are from the valence-band top, and states are counted down to −12 eV. A shell may have gaps between its marks, so its centre is a mean and needn't be a level. Weight in a distant band can pull a mark far out, and the centre too.", "The shares of the highest filled and the lowest empty state are means over any states that are degenerate with them. Those within 0.3 eV can differ, since a flatter band nearby can outweigh that state.", "The remaining notes are on the crystal's structure and ground state.", "The gap in r²SCAN is typically 20 to 30% too narrow, by our tests."], "caution": "Some of these results are doubtful; see the notes after them.", "structure": {"cell": {"a": 4.932, "b": 7.627, "c": 8.593, "alpha": 114.5, "beta": 90.02, "gamma": 90.13}, "sites": [["Li", "1a", 0, 0, 0], ["Li", "1a", 0.4977, 0.7185, 0.386], ["Al", "1a", 0.0086, 0.9348, 0.3195], ["Al", "1a", 0.496, 0.9648, 0.7994], ["H", "1a", 0.2962, 0.3791, 0.217], ["H", "1a", 0.4366, 0.3867, 0.379], ["H", "1a", 0.7936, 0.3356, 0.1704], ["H", "1a", 0.9391, 0.33, 0.0103], ["Si", "1a", 0.4286, 0.3851, 0.8073], ["Si", "1a", 0.5089, 0.8082, 0.0793], ["Si", "1a", 0.9305, 0.3687, 0.5957], ["Si", "1a", 0.9962, 0.7742, 0.5921], ["O", "1a", 0.0319, 0.1793, 0.4408], ["O", "1a", 0.1127, 0.4141, 0.7668], ["O", "1a", 0.3173, 0.8252, 0.6113], ["O", "1a", 0.3307, 0.8384, 0.2468], ["O", "1a", 0.3727, 0.9137, 0.9687], ["O", "1a", 0.457, 0.43, 0.2885], ["O", "1a", 0.4536, 0.2076, 0.858], ["O", "1a", 0.5337, 0.5772, 0.9658], ["O", "1a", 0.612, 0.3544, 0.64], ["O", "1a", 0.8112, 0.8936, 0.1378], ["O", "1a", 0.8403, 0.9011, 0.7698], ["O", "1a", 0.869, 0.8131, 0.4351], ["O", "1a", 0.9568, 0.2873, 0.1012], ["O", "1a", 0.9549, 0.5461, 0.54]], "relaxed_in": "r²SCAN", "starting_structure": "a measured one from the Crystallography Open Database"}, "values": {"filled_shells": {"Al 3p": {"electrons_per_atom": 0.7, "centre_eV": -3.45, "lower_mark_eV": -5.2, "upper_mark_eV": -1.3}, "H 1s": {"electrons_per_atom": 0.3, "centre_eV": -6.58, "lower_mark_eV": -7.0, "upper_mark_eV": -3.9}, "Si 3p": {"electrons_per_atom": 0.9, "centre_eV": -4.27, "lower_mark_eV": -6.3, "upper_mark_eV": -1.9}, "O 2p": {"electrons_per_atom": 5.2, "centre_eV": -2.64, "lower_mark_eV": -6.2, "upper_mark_eV": -0.6}}, "shares_within_0.3_eV_of_the_valence_band_top_percent": {"O 2p": 98, "the rest": 1}, "shares_within_0.3_eV_of_the_conduction_band_bottom_percent": {"H 1s": 13, "O 2p": 3, "Al 3p": 2, "Si 3p": 1, "the rest": 82}, "shares_of_the_highest_filled_state_percent": {"O 2p": 99, "the rest": 1}, "shares_of_the_lowest_empty_state_percent": {"H 1s": 13, "O 2p": 1, "the rest": 85}}, "ground_state": {"method": "r²SCAN", "program": "our DFT code", "energy_above_hull_meV_per_atom": 2, "magnetic_order": "none"}, "notes_on_the_results": {"notes": ["The rest of the states lies in shells that aren't named, such as most elements' outer s, or in no orbital, as between the atoms. At the conduction-band bottom it is so large that the named shells are a poor description. Most metals' empty p shells aren't projected on, so their neighbours' counts and shares take in part of that weight.", "The remaining notes are on the crystal's structure and ground state.", "Learned potentials relaxed some other structures of this formula and put them higher, and DFT didn't calculate them, so one may still be lower."]}, "run_times": {"this_property": ["Our DFT code, r²SCAN single point with density of states (26 atoms, 80 k-points, 616-point k-mesh for the density of states): 77 s on 16 vCPUs (AMD EPYC)."]}}